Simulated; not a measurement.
{"formula": "Rb3CuCd2Cl9", "space_group": "P-3m1", "property": "relaxed structure and formation energy", "method": {"name": "r²SCAN+rVV10", "program": "dft"}, "notes": ["A learned potential took the relaxation's first steps, and DFT finished it. No distortion of lower symmetry was looked for, except any that an order of spins or orbitals brings, so the crystal may be unstable against one.", "The hull is built from a list of measured and predicted phases of these elements, in the same method. Most of those were relaxed by a learned potential and then loosely by DFT, which in a few left the potential's cell as it was.", "In our tests the cohesive energies of 22 transition metals missed by 0.4 eV per atom on average, and a compound carries its elements' errors in proportion.", "The states at the Fermi level are averaged over about 0.1 eV.", "A label such as Rb1 counts that element's sites, in the structure's order.", "The formation energy is relative to bcc Rb, fcc Cu, hcp Cd and Cl₂ molecules.", "Our list of phases has no other structure of this formula, so none was compared.", "Without a U, r²SCAN+rVV10 can turn an insulating oxide or halide with moments into a metal.", "r²SCAN+rVV10 can give a metal moments that are too large, or that the real one lacks, and can choose the wrong order."], "caution": "Some of these results are doubtful; see the notes after them.", "structure": {"cell": {"a": 7.143, "c": 8.78}, "sites": [["Rb", "1a", 0, 0, 0], ["Rb", "2d", "1/3", "2/3", 0.3342], ["Cu", "1b", 0, 0, 0.5], ["Cd", "2d", "1/3", "2/3", 0.8226], ["Cl", "3e", 0.5, 0, 0], ["Cl", "6i", 0.1602, 0.8398, 0.6576]], "relaxed_in": "r²SCAN+rVV10", "before_relaxation": {"source": "a calculated one from the Alexandria database", "space_group": "P-3m1", "cell": {"a": 7.288, "c": 8.959}, "sites": [["Rb", "1a", 0, 0, 0], ["Rb", "2d", "1/3", "2/3", 0.335], ["Cu", "1b", 0, 0, 0.5], ["Cd", "2d", "1/3", "2/3", 0.8226], ["Cl", "3e", 0.5, 0, 0], ["Cl", "6i", 0.1601, 0.8399, 0.6573]]}}, "values": {"formation_energy_eV_per_atom": -1.664, "energy_above_hull_meV_per_atom": 39, "cohesive_energy_eV_per_atom": 3.07, "band_gap_eV": 0.0, "states_at_fermi_level_per_eV_per_atom": 0.15, "unenhanced_sommerfeld_coefficient_mJ_per_K2_per_mol_of_atoms": 0.35, "density_g_per_cm3": 3.7, "volume_Å3_per_atom": 25.87, "magnetic_order": "ferromagnetic", "kind_of_order_is_decided_in_this_method": false, "net_moment_μB_per_formula_unit": 1.0, "dimensions_of_bonding": 3, "is_polar": false, "nearest_neighbours_Å": {"Cu–Cl": 2.42, "Cd–Cl": 2.58, "Rb–Cl": 3.56}, "neighbours": {"Rb1": "12 Cl (6 at 3.57 and 6 at 3.60 Å) [RbCl₁₂ cuboctahedron]", "Rb2": "12 Cl (3 at 3.56, 6 at 3.57 and 3 at 3.59 Å) [RbCl₁₂ cuboctahedron]", "Cu": "6 Cl at 2.42 Å [CuCl₆ octahedron]", "Cd": "6 Cl (3 at 2.58 and 3 at 2.59 Å) [CdCl₆ octahedron]", "Cl1": "2 Cd at 2.58 Å (180° apart) and 4 Rb (2 at 3.57 and 2 at 3.59 Å)", "Cl2": "1 Cu at 2.42 Å, 1 Cd at 2.59 Å (Cu–Cl–Cd 179°) and 4 Rb (1 at 3.56, 2 at 3.57 and 1 at 3.60 Å)"}, "lowest_mixture_of_other_formulas": [{"formula": "RbCdCl3", "space_group": "Pnma", "share_of_atoms": 0.667, "formation_energy_eV_per_atom": -1.829, "structure_is_from": "the Materials Project"}, {"formula": "RbCuCl3", "space_group": "I4/mcm", "share_of_atoms": 0.333, "formation_energy_eV_per_atom": -1.451, "structure_is_from": "the Materials Project"}], "energy_above_that_mixture_meV_per_atom": 39}, "notes_on_the_results": {"notes": ["Through its 6 Cl, Cu shares corners with 6 Cd. Through its 6 Cl, Cd shares corners with 3 Cu and 3 Cd (Cd–Cl–Cd 180°). That count leaves out Rb.", "The magnetic order is undecided, since the lowest states are too close to rank with confidence.", "The Cu ions lie on a symmetry axis and, by a rough count from the net moment, may have their d level partly filled. Uniform strains that split it led to no clearly lower state, but no run started from a Jahn–Teller distortion that alternates from ion to ion. So r²SCAN+rVV10 could have missed a gap that needs such a distortion, or an order of the orbitals or charges.", "Its Fermi level lies about 0.3 eV below a gap of about 1.7 eV, with 1 hole between them for every 15 atoms."], "on_the_method": {"known_error": "On compounds with a large volume per atom in our tests, it missed measured formation enthalpies by 0.06 eV per atom and volumes by 1.7% on average. Its competing phases and elements may have used any of our builds. Put on one zero, their energies agreed within 0.13 meV per atom in nine of ten, but about one magnetic run in fifty ended in another state."}}, "run_times": {"relaxation_and_ground_state": ["The learned potential PET-MAD, first guess at the structure, which DFT may not use (15 atoms): 12 s on 4 vCPUs (AMD EPYC).", "r²SCAN+rVV10 single point, 3 runs (15 atoms): from 15 s (4×4×4 k-mesh, light settings) to 22 s (36 k-points, spin-polarised) on 4 vCPUs (Intel Xeon), summing to 53 s.", "r²SCAN+rVV10 single point, 9 runs (spin-polarised): from 4 s (15 atoms, 36 k-points, light settings) to 42 s (30 atoms, 32 k-points, light settings) on 16 vCPUs, summing to 2.9 min.", "r²SCAN+rVV10 relaxation (15 atoms, 135 k-points, spin-polarised, 4 steps): 18 s on 16 vCPUs (Intel Xeon).", "r²SCAN+rVV10 single point with band energies, 2 runs (15 atoms, 288 k-points, spin-polarised): 17 s (bands at 6 k-points) and 62 s (bands at 74 k-points) on 16 vCPUs (Intel Xeon).", "Together these used 77 vCPU-minutes."]}}